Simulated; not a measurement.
{"formula": "NaCrO(PO4)", "space_group": "C2/c", "property": "magnetic ground state among collinear orders", "method": {"name": "r²SCAN+U (U = 1 eV on Cr)", "program": "dft", "known_error": "On oxides and halides with a U in our tests, it told rightly whether a magnet has a net moment or is an antiferromagnet in 158 of 184, missed measured ordered moments by 0.3 μB on average, and gave an order to 10 of 11 that really have none. Its competing phases and elements may have used any of our builds. Put on one zero, their energies agreed within 0.13 meV per atom in nine of ten, but about one magnetic run in fifty ended in another state."}, "notes": ["The moments are spins alone, and a site's is that within a sphere whose radius is about 0.4 of its atom's shortest bond.", "A label such as O1 counts that element's sites, in the structure's order.", "The polarisation is averaged over about 0.1 eV."], "caution": "Some of these results are doubtful; see the notes after them.", "structure": {"cell": {"a": 6.493, "b": 8.414, "c": 6.84, "beta": 114.57}, "sites": [["Na", "4e", 0, 0.33, 0.25], ["Cr", "4a", 0, 0, 0], ["P", "4e", 0, 0.6812, 0.25], ["O", "4e", 0, 0.0588, 0.25], ["O", "8f", 0.0995, 0.2153, 0.6231], ["O", "8f", 0.1836, 0.4291, 0.9067]], "relaxed_in": "r²SCAN+U (U = 1 eV on Cr)", "starting_structure": "a calculated one from the Alexandria database"}, "values": {"magnetic_order": "ferromagnetic", "kind_of_order_is_decided_in_this_method": false, "net_moment_μB_per_formula_unit": 2.0, "magnetisation_T": 0.27, "site_moments_μB": {"Cr": 1.77, "O1": -0.26}, "spin_polarisation_at_fermi_level_percent": 100, "whole_band_gap_of_the_insulating_spin_eV": 3.34, "list_of_orders": [{"order": "parallel spins", "energy_meV_per_magnetic_atom": 0}, {"order": "spins opposed in none of the Cr–Cr pairs at 3.42 Å and all at 5.31 Å", "energy_meV_per_magnetic_atom": 0.6}, {"order": "spins opposed in none of the Cr–Cr pairs at 3.42 Å and half at 5.31 Å", "energy_meV_per_magnetic_atom": 0.8}, {"order": "spins opposed in half of the Cr–Cr pairs at 3.42 Å and half at 5.31 Å", "energy_meV_per_magnetic_atom": 84}, {"order": "spins opposed in all of the Cr–Cr pairs at 3.42 Å and all at 5.31 Å", "energy_meV_per_magnetic_atom": 249}]}, "ground_state": {"method": "r²SCAN+U", "program": "dft", "energy_above_hull_meV_per_atom": 7}, "notes_on_the_results": {"notes": ["By their coarse meshes of k-points, the list's energies can be several meV off.", "The magnetic order is undecided, since the lowest states are too close to rank with confidence. One of them has opposed spins and no net moment, and the values are for another. The pairs that O bridges at over 140° are Cr–O–Cr at 3.42 Å (148°).", "This is the lowest state found from 16 collinear starts. The list's distances and energies, per Cr, are from rougher runs with fewer k-points, on the structure relaxed from parallel spins. With the full k-points, and relaxed only where that promised a gain, the best other state lies 0.7 meV per Cr higher. The list leaves out further states, from +84 up.", "The electrons with a U may settle in several states, and this is the lowest that a search found in this cell.", "It is a half-metal, with its gap in the minority spin.", "The crystal comes out as a metal with its U, which suits insulators: a U favours moments, and an order of charges or orbitals that would open a gap can be missed."]}}